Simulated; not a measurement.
{"formula": "Li2PdF5", "space_group": "Cmcm", "property": "band gap", "method": {"name": "HSE06, without phonons or spin–orbit coupling", "program": "dft", "known_error": "In our one test on a magnet of a 4d or 5d metal HSE06's gap was about 2 eV wider than the measured one, and in 44 magnetic insulators of 3d metals it missed by 0.7 eV on average."}, "notes": ["Whether the gap is direct is judged in the zone of the magnetic cell, which is twice as large as the crystal's primitive cell and folds its bands.", "Excitations within a partly filled d shell can absorb light far below this gap.", "The remaining notes are on the crystal's structure and ground state.", "r²SCAN can choose the wrong magnetic order, or give one to a crystal that really has none."], "structure": {"cell": {"a": 4.209, "b": 9.752, "c": 9.748}, "sites": [["Li", "8f", 0, 0.1196, 0.0819], ["Pd", "4c", 0, 0.7871, 0.25], ["F", "4c", 0, 0.2489, 0.25], ["F", "8f", 0, 0.0729, 0.6069], ["F", "8f", 0, 0.3478, 0.602]], "relaxed_in": "r²SCAN", "starting_structure": "a calculated one from the Alexandria database"}, "values": {"band_gap_eV": 2.87, "gap_type": "indirect", "least_direct_gap_eV": 2.9, "sizes_of_the_largest_moments_within_atomic_spheres_μB": {"Pd": 0.59}}, "ground_state": {"method": "r²SCAN", "program": "dft", "energy_above_hull_meV_per_atom": 47, "band_gap_eV": 1.13, "magnetic_order": "antiferromagnetic"}, "run_times": {"this_property": ["HSE06 single point with band energies (32 atoms, 24 k-points, bands at 4 k-points, spin-polarised): 35 s on 16 vCPUs (AMD EPYC)."]}}